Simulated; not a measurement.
{"formula": "Zr2CoIr3Si4", "space_group": "P-4m2", "property": "relaxed structure and formation energy", "method": {"name": "r²SCAN", "program": "dft", "known_error": "On alloys and other crystals with few anions or none in our tests, it missed measured formation enthalpies by 0.05 eV per atom and volumes by 1.5% on average. Its competing phases and elements may have used any of our builds. Put on one zero, their energies agreed within 0.13 meV per atom in nine of ten, but about one magnetic run in fifty ended in another state."}, "notes": ["A learned potential took the relaxation's first steps, and DFT finished it. No distortion of lower symmetry was looked for, except any that an order of spins or orbitals brings, so the crystal may be unstable against one.", "The values with spin–orbit coupling rest on a further run, with no atom moved. All the others leave it out.", "The hull is built from a list of measured and predicted phases of these elements, in the same method. Most of those were relaxed by a learned potential and then loosely by DFT, which in a few left the potential's cell as it was.", "In our tests the cohesive energies of 22 transition metals missed by 0.4 eV per atom on average, and a compound carries its elements' errors in proportion.", "The states at the Fermi level are averaged over about 0.1 eV.", "A label such as Ir1 counts that element's sites, in the structure's order.", "Our list of phases has no other structure of this formula, so none was compared.", "r²SCAN puts the magnetic metals Cr, Fe and Co too low in energy beside many of their compounds, so one that has been made can seem unstable, most of all where that element is among its competing phases. In our tests, the formation energies of CoSb, Co₂P, Zr₂Co, HfCo₂, FeGe, FeSi and Cr₃Si lay about 0.1 to 0.2 eV per atom above measured ones, but those of Pt's alloys with Cr or Fe (CrPt₃, FePt, FePt₃ and Fe₃Pt) lay about as far below."], "structure": {"cell": {"a": 3.882, "c": 10.109}, "sites": [["Zr", "2g", 0, 0.5, 0.2286], ["Co", "1a", 0, 0, 0], ["Ir", "1b", 0.5, 0.5, 0], ["Ir", "2g", 0, 0.5, 0.637], ["Si", "1c", 0.5, 0.5, 0.5], ["Si", "1d", 0, 0, 0.5], ["Si", "2g", 0, 0.5, 0.8685]], "relaxed_in": "r²SCAN", "before_relaxation": {"source": "a calculated one from the Alexandria database", "space_group": "P-4m2", "cell": {"a": 3.928, "c": 10.071}, "sites": [["Zr", "2g", 0, 0.5, 0.2338], ["Co", "1a", 0, 0, 0], ["Ir", "1b", 0.5, 0.5, 0], ["Ir", "2g", 0, 0.5, 0.6358], ["Si", "1c", 0.5, 0.5, 0.5], ["Si", "1d", 0, 0, 0.5], ["Si", "2g", 0, 0.5, 0.8687]]}}, "values": {"formation_energy_eV_per_atom": -0.91, "energy_above_hull_meV_per_atom": 54, "cohesive_energy_eV_per_atom": 6.52, "band_gap_eV": 0.0, "states_at_fermi_level_per_eV_per_atom": 0.44, "unenhanced_sommerfeld_coefficient_mJ_per_K2_per_mol_of_atoms": 1.04, "density_g_per_cm3": 10.14, "volume_Å3_per_atom": 15.23, "magnetic_order": "none", "formation_energy_with_spin_orbit_eV_per_atom": -0.907, "band_gap_with_spin_orbit_eV": 0.0, "states_at_fermi_level_with_spin_orbit_per_eV_per_atom": 0.43, "dimensions_of_bonding": 3, "is_polar": false, "nearest_neighbours_Å": {"Ir–Si": 2.34, "Co–Si": 2.35, "Zr–Si": 2.92}, "neighbours": {"Zr": "8 Si (4 at 2.92 and 4 at 3.36 Å), 2 Co at 3.02 Å and 6 Ir (2 at 3.02 and 4 at 3.06 Å)", "Co": "4 Si at 2.35 Å, 4 Ir at 2.74 Å and 4 Zr at 3.02 Å [distorted cuboctahedron]", "Ir1": "4 Si at 2.35 Å, 4 Co at 2.74 Å and 4 Zr at 3.02 Å [distorted cuboctahedron]", "Ir2": "5 Si (1 at 2.34 and 4 at 2.38 Å) and 4 Zr at 3.06 Å", "Si1 and Si2": "4 Ir at 2.38 Å, 4 Si at 2.74 Å and 4 Zr at 3.36 Å [distorted cuboctahedron]", "Si3": "3 Ir (1 at 2.34 and 2 at 2.35 Å), 2 Co at 2.35 Å and 4 Zr at 2.92 Å"}, "shortest_distances_of_other_pairs_Å": {"Zr–Zr": 3.88, "Co–Co": 3.88, "Ir–Ir": 3.88}, "lowest_mixture_of_other_formulas": [{"formula": "ZrIrSi", "space_group": "Pnma", "share_of_atoms": 0.429, "formation_energy_eV_per_atom": -1.2, "structure_is_from": "the Materials Project"}, {"formula": "Zr4Ir7Si6", "space_group": "Im-3m", "share_of_atoms": 0.243, "formation_energy_eV_per_atom": -1.078, "structure_is_from": "Alexandria"}, {"formula": "CoSi", "space_group": "P2_13", "share_of_atoms": 0.2, "formation_energy_eV_per_atom": -0.479, "structure_is_from": "the Materials Project"}, {"formula": "Ir4Si5", "space_group": "P2_1/m", "share_of_atoms": 0.129, "formation_energy_eV_per_atom": -0.716, "structure_is_from": "the Materials Project"}], "energy_above_that_mixture_meV_per_atom": 54}, "notes_on_the_results": {"notes": ["The formation energy is relative to ω-Zr (lower in r²SCAN than its usual form), ferromagnetic fcc Co (lower in r²SCAN than its usual form), fcc Ir and diamond Si.", "No lower state came from starting with parallel or opposed spins."]}, "run_times": {"relaxation_and_ground_state": ["The learned potential PET-OMat, first guess at the structure, which DFT may not use (10 atoms): 10 s on 4 vCPUs (AMD EPYC).", "r²SCAN single point, 9 runs: from 11 s (10 atoms, 200 k-points, light settings) to 39 s (20 atoms, 100 k-points, spin-polarised, light settings) on 4 vCPUs (AMD EPYC), summing to 3.2 min.", "r²SCAN single point (20 atoms, 128 k-points, spin-polarised, light settings): 27 s on 16 vCPUs (AMD EPYC).", "r²SCAN relaxation (10 atoms, 256 k-points, 7 steps): 32 s on 4 vCPUs (AMD EPYC).", "r²SCAN single point with band energies (10 atoms, 294 k-points, bands at 156 k-points): 12 s on 16 vCPUs (AMD EPYC).", "r²SCAN single point with density of states (10 atoms, 128 k-points, 1,024-point k-mesh for the density of states): 21 s on 4 vCPUs (AMD EPYC).", "r²SCAN+SOC single point with density of states (10 atoms, 128 k-points, 1,024-point k-mesh for the density of states): 24 s on 16 vCPUs (AMD EPYC).", "Together these used 34 vCPU-minutes."]}}